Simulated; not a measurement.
{"formula": "Cs2CuMnI6", "space_group": "I4/mmm", "property": "band gap", "method": {"name": "HSE06, without phonons or spin–orbit coupling", "program": "dft", "known_error": "In our tests on 44 magnetic insulators of 3d metals, HSE06 missed the measured gap, mostly an edge of absorption, by 0.7 eV on average, and was usually too wide."}, "notes": ["The least direct gap is taken within one spin.", "Spin–orbit coupling, which is left out, may narrow this gap.", "In our tests on 207 iodides, it took 0.2 eV off the gap in the median, and up to 0.5.", "HSE06's band edges were sought on its k-mesh, at points where the ground state's bands lie at or near their edges, and where its own levels pointed to a narrower gap. So a place that symmetry doesn't fix is usually taken from those bands, and is only rough.", "HSE06 can hold up moments and open a false gap in a compound that is really a metal, as many with one d electron or a mixed valence are.", "HSE06 with spin–orbit coupling isn't set up here for magnets.", "Coordinates of k are in the reciprocal axes of the conventional cell.", "The remaining notes are on the crystal's structure and ground state.", "r²SCAN binds monovalent Cu in halides too weakly against divalent Cu and the metal, by 0.3 to 0.5 eV for each Cu atom in our tests against measurement. So it makes the real CuCl, CuBr and CuI unstable, and halides with less Cu too stable.", "The ground state's two gaps alone don't show whether spin–orbit coupling has inverted the bands.", "r²SCAN+U+rVV10 can choose the wrong magnetic order, or give one to a crystal that really has none."], "caution": "The crystal's structure or ground state is in some doubt; see the notes after the results.", "structure": {"cell": {"a": 7.974, "c": 11.856}, "sites": [["Cs", "4d", 0, 0.5, 0.25], ["Cu", "2a", 0, 0, 0], ["Mn", "2b", 0, 0, 0.5], ["I", "4e", 0, 0, 0.2699], ["I", "8h", 0.2368, 0.2368, 0]], "relaxed_in": "r²SCAN+U+rVV10 (U = 1.7 eV on Mn)", "starting_structure": "a calculated one from the Alexandria database"}, "values": {"band_gap_eV": 0.71, "gap_type": "indirect", "valence_top_at": "Γ", "conduction_bottom_at": "near k = (0.49, 0, 0)", "least_direct_gap_eV": 0.88, "least_direct_gap_at": "zone-boundary point k = (0.5, 0, 0.5)", "band_gap_with_spin_orbit_eV": null, "sizes_of_the_largest_moments_within_atomic_spheres_μB": {"Mn": 4.47, "Cu": 0.3}}, "ground_state": {"method": "r²SCAN+U+rVV10", "program": "dft", "energy_above_hull_meV_per_atom": 44, "band_gap_eV": 0.3, "band_gap_with_spin_orbit_eV": 0.17, "magnetic_order": "ferrimagnetic"}, "notes_on_the_results": {"notes": ["Both edges belong to the majority spin.", "The remaining notes are on the crystal's structure and ground state.", "The crystal's relaxation moved far from the starting structure."]}, "run_times": {"this_property": ["HSE06 single point with band energies, 3 runs (10 atoms, 3×3×3 k-mesh, bands at 7 k-points, spin-polarised): 79 to 90 s each on 16 vCPUs (Intel Xeon), summing to 4.3 min.", "PBEsol+U single point, 2 runs (10 atoms, 2×2×2 k-mesh, spin-polarised): 11 to 19 s each on 4 vCPUs (Intel Xeon).", "PBEsol+U search for the lowest filling of the orbitals (10 atoms, 2×2×2 k-mesh, spin-polarised, light settings): 15 s on 4 vCPUs (Intel Xeon).", "Together these used 72 vCPU-minutes."]}}